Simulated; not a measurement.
{"formula": "Ta3Se2S4", "space_group": "P3m1", "property": "magnetic moments under pressure", "method": {"name": "r²SCAN+rVV10, from cells of slightly less and more volume with the shape and atoms relaxed, at 0 K", "program": "dft", "known_error": "In our tests of r²SCAN on three strongly magnetic metals, the net moment's fall with pressure was within 12% of the measured one in two of them, but three times too small in YFe₂, and in 29 crystals whose d ln m/d ln V was 1 or more, another meta-GGA found no magnetic order in half, and typically differed by a factor of two in the rest."}, "notes": ["Its molecules, chains or layers are only weakly bound to one another, so the modulus, and any slope per GPa, is rough.", "The values leave out spin–orbit coupling.", "The remaining notes are on the crystal's structure and ground state.", "The magnetic orders were compared without spin–orbit coupling, which is strong on Ta, and can change which is lowest."], "caution": "Some of these results are doubtful; see the notes after them.", "structure": {"cell": {"a": 3.367, "c": 19.344}, "sites": [["Ta", "1a", 0, 0, 0], ["Ta", "1a", 0, 0, 0.3548], ["Ta", "1b", "1/3", "2/3", 0.6716], ["Se", "1b", "1/3", "2/3", 0.0876], ["Se", "1b", "1/3", "2/3", 0.9124], ["S", "1a", 0, 0, 0.592], ["S", "1a", 0, 0, 0.7516], ["S", "1b", "1/3", "2/3", 0.275], ["S", "1b", "1/3", "2/3", 0.4345]], "relaxed_in": "r²SCAN+rVV10", "starting_structure": "a calculated one from the Alexandria database"}, "values": {"log_moment_slope_with_log_volume": 0.38, "hydrostatic_bulk_modulus_GPa": 35.3}, "ground_state": {"method": "r²SCAN+rVV10", "program": "dft", "energy_above_hull_meV_per_atom": 23, "magnetic_order": "ferromagnetic", "kind_of_order_is_decided_in_this_method": false}, "notes_on_the_results": {"notes": ["With 2% less and more volume (steps of 0.02 in ln V), and the shape and atoms relaxed, in the same magnetic order, the pressure changes by +0.80 and −0.61 GPa, which is a bulk modulus of 35.3 GPa. Each 1% of volume changes a by 0.12% and c by 0.76%.", "The integral of the spin density's size, which is 0.25 μB per atom, changes by −1.01% when squeezed and by +0.51% when stretched, so d ln m/d ln V is 0.38. The net moment changes by −0.018 and +0.007 μB per formula unit.", "Its elastic constants didn't settle whether the structure is mechanically stable, and these results are for it with its symmetry kept.", "The remaining notes are on the crystal's structure and ground state.", "The magnetic order is undecided, since the lowest states are too close to rank with confidence. DFT often gives a metal weak moments that the real one lacks, so this one's may not be real."]}, "run_times": {"this_property": ["r²SCAN+rVV10 relaxation in a fixed cell, 5 runs (9 atoms, 450 k-points, spin-polarised): from 22 s (1 step) to 52 s (5 steps) on 16 vCPUs (AMD EPYC), summing to 3.0 min."]}}